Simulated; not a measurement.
{"formula": "Y2RuSi2", "space_group": "C2/m", "property": "band gap", "method": {"name": "HSE06, without phonons or spin–orbit coupling", "program": "dft", "known_error": "In our tests HSE06 closed several narrow gaps, of up to 0.3 eV, and an optical one of 0.75 eV. A zero can also be false where the real crystal has a lower symmetry."}, "caution": "The crystal's structure or ground state is in some doubt; see the notes after the results.", "values": {"band_gap_eV": 0.0}, "structure": {"cell": {"a": 10.661, "b": 4.212, "c": 10.07, "beta": 119.02}, "sites": [["Y", "4i", 0.0044, 0, 0.1761], ["Y", "4i", 0.1865, 0, 0.6073], ["Ru", "4i", 0.2708, 0, 0.1246], ["Si", "4i", 0.3503, 0, 0.9369], ["Si", "4i", 0.4981, 0, 0.6242]], "relaxed_in": "r²SCAN", "starting_structure": "a calculated one, made by putting other elements into a structure from the Materials Project or the Crystallography Open Database and relaxing it with the learned potential PET-OMat"}, "ground_state": {"method": "r²SCAN", "program": "dft", "energy_above_hull_meV_per_atom": 0, "band_gap_eV": 0.0, "magnetic_order": "ferromagnetic"}, "notes_on_the_results": {"notes": ["Neither spin has a gap at the Fermi level in HSE06.", "The remaining notes are on the crystal's structure and ground state.", "DFT often gives a metal weak moments that the real one lacks, so this one's may not be real."]}, "run_times": {"this_property": ["HSE06 single point with band energies (10 atoms, 100 k-points, bands at 9 k-points, spin-polarised): 11 min on 16 vCPUs (AMD EPYC)."]}}